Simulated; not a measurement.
{"formula": "SrPt2InSn", "space_group": "P2_1/m", "property": "Mössbauer parameters", "of": {"nucleus": "119Sn"}, "method": {"name": "r²SCAN", "program": "dft", "known_error": "In our tests its isomer shifts missed 27 measured ones by 0.12 mm/s on average, and its splittings were typically a quarter off, and too large for tin(II)."}, "notes": ["The parameters are for atoms at rest. Velocities are for the γ ray of 23.87 keV. The splitting has the sign of eQVzz, for the excited level's tabulated quadrupole moment Q of −132 mb (Stone, IAEA, INDC(NDS)-0833, 2021).", "The isomer shift is against CaSnO₃ or SnO₂, from the density at the nucleus by a straight line that is fitted to the measured shifts of 27 sites. How well it ranks similar crystals hasn't been tested.", "Spin–orbit coupling is left out, which can move the gradients at and beside Pt, In and Sn. In our tests it moved some heavy elements' by next to nothing, and Bi's in Bi₂Se₃ by over half.", "Where the asymmetry is near 1, the signs and Vzz's axis say little."], "structure": {"cell": {"a": 4.824, "b": 4.637, "c": 10.444, "beta": 93.2}, "sites": [["Sr", "2e", 0.2347, 0.25, 0.244], ["Pt", "2e", 0.272, 0.25, 0.6343], ["Pt", "2e", 0.8222, 0.25, 0.0029], ["In", "2e", 0.7561, 0.25, 0.5035], ["Sn", "2e", 0.3083, 0.25, 0.8866]], "relaxed_in": "r²SCAN", "starting_structure": "a calculated one from the Open Quantum Materials Database"}, "values": {"sites": {"Sn": {"isomer_shift_mm_per_s": 1.68, "quadrupole_splitting_mm_per_s": -0.45, "Vzz_1e21_V_per_m2": 4.77, "asymmetry": 0.95, "Vzz_axis": "towards a neighbouring Pt"}}}, "ground_state": {"method": "r²SCAN", "program": "dft", "energy_above_hull_meV_per_atom": 0, "magnetic_order": "none"}, "notes_on_the_results": {"notes": ["By Löwdin's projections, Sn's valence shell holds 1.37 s and 2.73 p electrons, of which the p orbital along the axis of Vzz holds 0.88 electrons, and the two across it 0.93 each on average. These counts move charge from anions to cations, so they compare only between sites with like neighbours, and to about 0.03 electron. In our tests an imbalance of under 0.2 electron followed the gradient poorly. In a few test crystals an s electron was worth about +3.6 mm/s of shift, and a p electron −0.4."]}, "run_times": {"this_property": ["r²SCAN single point with electric field gradients, 2 runs (10 atoms): 23 s (800 k-points) and 39 s (1,716 k-points) on 16 vCPUs (AMD EPYC).", "r²SCAN single point (10 atoms, 384 k-points): 17 s on 16 vCPUs (AMD EPYC).", "Together these used 21 vCPU-minutes."]}}